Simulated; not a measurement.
{"formula": "Ca3Fe2Si3O12", "space_group": "Ia-3d", "property": "the elastic constants, and the bulk, shear and Young's moduli", "method": {"name": "small strains, starting from the crystal as relaxed in revPBE+D3", "program": "our DFT code", "run_in": "revPBE+D3", "as_run": ["Our DFT code strained the relaxed crystal, in revPBE+D3."], "in_general": "The cell is strained slightly along each independent direction, its atoms are relaxed, and the elastic constants are read from the stresses, in the ground state's own method and magnetic order. The moduli are Hill's means for a dense polycrystal at 0 K. They say how a perfect crystal gives at first, and nothing of when it yields or breaks. Our DFT code, VASP or ABINIT gives the forces and stresses, and our own scripts fit the constants to them. Outside our DFT code they also relax the atoms, and they correct VASP's stress for its cutoff."}, "notes": ["Our DFT code strained the relaxed crystal, in revPBE+D3."], "structure": {"cell": {"a": 12.11}, "sites": [["Ca", "24c", 0.125, 0, 0.25], ["Fe", "16a", 0, 0, 0], ["Si", "24d", 0.375, 0, 0.25], ["O", "96h", 0.0393, 0.0501, 0.6558]], "relaxed_in": "revPBE+D3", "starting_structure": "a measured one from the Crystallography Open Database"}, "values": {"bulk_modulus_in_GPa": 140, "shear_modulus_in_GPa": 78, "Young's_modulus_in_GPa": 198}, "notes_on_the_results": {"notes": ["Elastic constants in GPa (atoms relaxed under strains of about 1%): C₁₁ = 253, C₁₂ = 82.9, C₄₄ = 73.9.", "A polycrystal, by Hill's mean: bulk modulus 140 GPa, shear modulus 78.3 GPa, Young's modulus 198 GPa, Poisson's ratio 0.26."]}, "run_times": {"this_calculation": ["Our DFT code, revPBE+D3 relaxation in a fixed cell for the elastic constants, 3 runs (160 atoms, 3×3×3 k-mesh, spin-polarised, 5 steps): 2.5 to 16 min each on 16 vCPUs, summing to 34 min."]}}